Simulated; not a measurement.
{"formula": "ZnInAlTe4", "space_group": "I-4", "property": "relaxed structure and formation energy", "method": {"name": "r²SCAN+rVV10", "program": "dft", "known_error": "On compounds with a large volume per atom in our tests, it missed measured formation enthalpies by 0.06 eV per atom and volumes by 1.7% on average. Its competing phases and elements may have used any of our builds. Put on one zero, their energies agreed within 0.13 meV per atom in nine of ten, but about one magnetic run in fifty ended in another state."}, "notes": ["A learned potential took the relaxation's first steps, and DFT finished it. No distortion of lower symmetry was looked for, except any that an order of spins or orbitals brings, so the crystal may be unstable against one.", "The values with spin–orbit coupling rest on a further run, with no atom moved. All the others leave it out.", "The hull is built from a list of measured and predicted phases of these elements, in the same method. Most of those were relaxed by a learned potential and then loosely by DFT, which in a few left the potential's cell as it was.", "The formation energy is relative to hcp Zn, fcc In, fcc Al and trigonal Te.", "The gap in r²SCAN+rVV10 is typically 20 to 30% too narrow, by our tests.", "With spin–orbit coupling a gap in r²SCAN+rVV10 is usually too narrow, so it needn't be nearer the real one than the gap without."], "structure": {"cell": {"a": 6.145, "c": 11.891}, "sites": [["Zn", "2a", 0, 0, 0], ["In", "2b", 0, 0, 0.5], ["Al", "2c", 0, 0.5, 0.25], ["Te", "8g", 0.2279, 0.2502, 0.8618]], "relaxed_in": "r²SCAN+rVV10", "before_relaxation": {"source": "a calculated one, made by putting other elements into a structure from the Materials Project or the Crystallography Open Database and relaxing it with the learned potential PET-OMat", "space_group": "I-4", "cell": {"a": 6.285, "c": 11.953}, "sites": [["Zn", "2a", 0, 0, 0], ["In", "2b", 0, 0, 0.5], ["Al", "2c", 0, 0.5, 0.25], ["Te", "8g", 0.2308, 0.2486, 0.8617]]}}, "values": {"formation_energy_eV_per_atom": -0.512, "energy_above_hull_meV_per_atom": 0, "cohesive_energy_eV_per_atom": 3.1, "band_gap_eV": 1.46, "gap_is_direct": false, "least_direct_gap_eV": 1.56, "density_g_per_cm3": 5.31, "volume_Å3_per_atom": 32.07, "magnetic_order": "none", "formation_energy_with_spin_orbit_eV_per_atom": -0.504, "band_gap_with_spin_orbit_eV": 1.2, "least_direct_gap_with_spin_orbit_eV": 1.29, "dimensions_of_bonding": 3, "is_polar": false, "nearest_neighbours_Å": {"Al–Te": 2.63, "Zn–Te": 2.65, "In–Te": 2.8}, "neighbours": {"Zn": "4 Te at 2.65 Å [ZnTe₄ tetrahedron, angles 103 to 113°]", "In": "4 Te at 2.80 Å [InTe₄ tetrahedron]", "Al": "4 Te at 2.63 Å [AlTe₄ tetrahedron, angles 105 to 119°]", "Te": "1 Al at 2.63 Å, 1 Zn at 2.65 Å and 1 In at 2.80 Å"}, "lowest_mixture_of_other_formulas": [{"formula": "ZnAl2Te4", "space_group": "I-4", "share_of_atoms": 0.5, "formation_energy_eV_per_atom": -0.552, "structure_is_from": "the Materials Project"}, {"formula": "ZnIn2Te4", "space_group": "I-4", "share_of_atoms": 0.5, "formation_energy_eV_per_atom": -0.473, "structure_is_from": "the Materials Project"}], "energy_above_that_mixture_meV_per_atom": 0}, "notes_on_the_results": {"notes": ["Through its 4 Te, Zn shares corners with 4 In and 4 Al. Through its 4 Te, In shares corners with 4 Zn and 4 Al. Through its 4 Te, Al shares corners with 4 Zn and 4 In.", "Another structure of this formula, one from OQMD in space group I-4 too, lies 1 meV per atom above the crystal, which counts as a tie, and has nearly the same volume.", "No moments survive from a start with parallel spins.", "The band gap is indirect, from Γ to the zone-boundary point k = (0, 0, 1). The least direct gap lies at Γ. Here k is in the reciprocal axes of the conventional cell."]}, "run_times": {"relaxation_and_ground_state": ["The learned potential PET-MAD, first guess at the structure, which DFT may not use (7 atoms): 18 s on 4 vCPUs (AMD EPYC).", "r²SCAN+rVV10 single point, 3 runs (7 atoms): from 6 s (32 k-points) to 18 s (36 k-points, spin-polarised) on 4 vCPUs (AMD EPYC), summing to 38 s.", "r²SCAN+rVV10 relaxation (7 atoms, 36 k-points, 5 steps): 15 s on 4 vCPUs (AMD EPYC).", "r²SCAN+rVV10 single point with band energies, 2 runs (7 atoms, 4×4×4 k-mesh): 14 s (bands at 27 k-points) and 22 s (bands at 62 k-points) on 4 vCPUs (AMD EPYC).", "r²SCAN+rVV10+SOC single point with band energies, 2 runs (7 atoms, 32 k-points): 9 s (bands at 8 k-points) and 10 s (with a search for the band edges over many further k-points) on 16 vCPUs (AMD EPYC).", "Together these used 12 vCPU-minutes."]}}